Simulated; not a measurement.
{"formula": "Y4GeSb2As", "space_group": "P2/m", "property": "plasma frequency and Fermi velocity", "method": {"name": "r²SCAN+rVV10", "program": "The DFT code and BoltzTraP2 26.3.1", "known_error": "In our tests on 28 metals, its plasma frequencies missed the measured ones by 13% in the median and were mostly too high, most of all in the magnets Fe and FeSn, at 1.7 and 2.6 times the measured."}, "notes": ["BoltzTraP2 interpolated the bands from 275 irreducible k-points. The sums over the Fermi surface are at 300 K, without spin–orbit coupling. The plasma frequency is Drude's, unscreened. All electrons are taken to have one mean free path λ, which isn't calculated. Correlations that make electrons heavier are left out."], "values": {"plasma_frequency_eV": 3.26, "rms_fermi_velocity_1e5_m_per_s": 5.85, "resistivity_times_mean_free_path_1e-16_ohm_m2": 28.7, "lowest_plasma_frequency_eV": 3.03, "highest_plasma_frequency_eV": 3.37, "resistivity_times_mean_free_path_along_best_axis_1e-16_ohm_m2": 26.9, "resistivity_times_mean_free_path_along_worst_axis_1e-16_ohm_m2": 32.4}, "structure": {"cell": {"a": 7.344, "b": 4.216, "c": 7.405, "beta": 109.18}, "sites": [["Y", "2m", 0.2561, 0, 0.7691], ["Y", "2n", 0.2449, 0.5, 0.2323], ["Ge", "1a", 0, 0, 0], ["Sb", "1f", 0, 0.5, 0.5], ["Sb", "1g", 0.5, 0, 0.5], ["As", "1e", 0.5, 0.5, 0]], "relaxed_in": "r²SCAN+rVV10", "starting_structure": "a calculated one from the Alexandria database"}, "ground_state": {"method": "r²SCAN+rVV10", "program": "dft", "energy_above_hull_meV_per_atom": 70, "magnetic_order": "none"}, "notes_on_the_results": {"notes": ["The plasma frequency is 3.37 eV along b, 3.36 at 8° from [101] and 3.03 at 9° from [10−1], with a root mean square of 3.26. On their own k-mesh, these sums have 0.32 states per eV and atom at the Fermi level.", "The resistivity times λ is 26.9 × 10⁻¹⁶ Ω m² along b, 27.3 at 4° from [101] and 32.4 at 5° from [10−1], with a harmonic mean of 28.7."]}, "run_times": {"this_property": ["r²SCAN+rVV10 single point with band energies, 3 runs (8 atoms, 224 k-points): from 10 s (bands at 100 k-points) to 16 s (bands at 320 k-points) on 16 vCPUs, summing to 36 s.", "BoltzTraP2, band interpolation and Boltzmann transport, 2 runs (8 atoms): 4 s (6 bands, 100 irreducible k-points) and 4 s (7 bands, 275 irreducible k-points) on 4 vCPUs (AMD EPYC).", "Together these used 10 vCPU-minutes."]}}